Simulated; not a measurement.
{"formula": "SrPd4Ga8", "space_group": "I4/mmm", "property": "relaxed structure and formation energy", "method": {"name": "r²SCAN", "program": "dft", "known_error": "On alloys and other crystals with few anions or none in our tests, it missed measured formation enthalpies by 0.05 eV per atom and volumes by 1.5% on average. Its competing phases and elements may have used any of our builds. Put on one zero, their energies agreed within 0.13 meV per atom in nine of ten, but about one magnetic run in fifty ended in another state."}, "notes": ["A learned potential took the relaxation's first steps, and DFT finished it. No distortion of lower symmetry was looked for, except any that an order of spins or orbitals brings, so the crystal may be unstable against one.", "The hull is built from a list of measured and predicted phases of these elements, in the same method. Most of those were relaxed by a learned potential and then loosely by DFT, which in a few left the potential's cell as it was.", "In our tests the cohesive energies of 22 transition metals missed by 0.4 eV per atom on average, and a compound carries its elements' errors in proportion.", "The states at the Fermi level are averaged over about 0.1 eV.", "A label such as Ga1 counts that element's sites, in the structure's order.", "The formation energy is relative to fcc Sr (ferromagnetic in r²SCAN, unlike the real metal; the moments lower that metal by about 8 meV per Sr atom), fcc Pd (ferromagnetic in r²SCAN, unlike the real metal; the moments lower that metal by about 10 meV per Pd atom) and α-Ga.", "Our list of phases has no other structure of this formula, so none was compared."], "structure": {"cell": {"a": 8.871, "c": 5.52}, "sites": [["Sr", "2a", 0, 0, 0], ["Pd", "8f", 0.25, 0.25, 0.25], ["Ga", "8i", 0.353, 0, 0], ["Ga", "8j", 0.2755, 0.5, 0]], "relaxed_in": "r²SCAN", "before_relaxation": {"source": "a calculated one from the Alexandria database", "space_group": "I4/mmm", "cell": {"a": 9.005, "c": 5.568}, "sites": [["Sr", "2a", 0, 0, 0], ["Pd", "8f", 0.25, 0.25, 0.25], ["Ga", "8i", 0.3519, 0, 0], ["Ga", "8j", 0.2766, 0.5, 0]]}}, "values": {"formation_energy_eV_per_atom": -0.511, "energy_above_hull_meV_per_atom": 77, "cohesive_energy_eV_per_atom": 3.66, "band_gap_eV": 0.0, "states_at_fermi_level_per_eV_per_atom": 0.32, "unenhanced_sommerfeld_coefficient_mJ_per_K2_per_mol_of_atoms": 0.76, "density_g_per_cm3": 8.19, "volume_Å3_per_atom": 16.71, "magnetic_order": "none", "dimensions_of_bonding": 3, "is_polar": false, "nearest_neighbours_Å": {"Ga–Ga": 2.61, "Pd–Ga": 2.62, "Sr–Ga": 3.13}, "neighbours": {"Sr": "12 Ga (4 at 3.13 and 8 at 3.40 Å) and 8 Pd at 3.43 Å", "Pd": "8 Ga (4 at 2.62 and 4 at 2.77 Å), 2 Pd at 2.76 Å and 2 Sr at 3.43 Å [icosahedron]", "Ga1": "9 Ga at 2.61 to 3.32 Å, 4 Pd at 2.77 Å and 1 Sr at 3.13 Å", "Ga2": "4 Pd at 2.62 Å, 6 Ga (2 at 2.77, 2 at 2.82 and 2 at 2.99 Å) and 2 Sr at 3.40 Å [distorted icosahedron]"}, "lowest_mixture_of_other_formulas": [{"formula": "PdGa", "space_group": "P2_13", "share_of_atoms": 0.615, "formation_energy_eV_per_atom": -0.656, "structure_is_from": "the Materials Project"}, {"formula": "SrGa4", "space_group": "I4/mmm", "share_of_atoms": 0.385, "formation_energy_eV_per_atom": -0.479, "structure_is_from": "the Materials Project"}], "energy_above_that_mixture_meV_per_atom": 77}, "notes_on_the_results": {"notes": ["No lower state came from starting with parallel spins."]}, "run_times": {"relaxation_and_ground_state": ["The learned potential PET-MAD, first guess at the structure, which DFT may not use (13 atoms): 17 s on 4 vCPUs (AMD EPYC).", "r²SCAN single point, 5 runs (13 atoms): from 12 s (160 k-points, light settings) to 25 s (384 k-points) on 4 vCPUs, summing to 85 s.", "r²SCAN relaxation (13 atoms, 180 k-points, 5 steps): 18 s on 16 vCPUs (Intel Xeon).", "r²SCAN single point with band energies (13 atoms, 256 k-points, bands at 139 k-points): 18 s on 16 vCPUs (Intel Xeon).", "Together these used 16 vCPU-minutes."]}}